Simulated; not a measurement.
{"formula": "Zn2GeBr6", "space_group": "C2/c", "property": "refractive index and optical absorption", "method": {"name": "r²SCAN+rVV10 by independent particles, moved to HSE06's gap, without excitons, local fields, phonons or spin–orbit coupling", "program": "dft", "known_error": "In our tests on 54 crystals with direct gaps over 1.2 eV, it missed the refractive index measured below the gap by 3% on average, while Abbe numbers were about a quarter too high, and absorption near the edge was often only half the measured."}, "notes": ["The onsets share the error of HSE06's gap. In our tests on 31 oxides and halides of Zn, Cd, Ga, In, Ge, Sn or Sb, HSE06's gap was nearly always narrower than the measured one, by 0.55 eV on average.", "Coordinates of k are in the reciprocal axes of the conventional cell.", "The remaining notes are on the crystal's structure and ground state.", "The gap of a halide in r²SCAN+rVV10 is typically 25 to 35% too narrow, by our tests."], "values": {"refractive_index_at_long_wavelengths": 2.06, "electronic_permittivity": 4.23, "refractive_index_at_589_nm": 2.14, "refractive_index_at_589_nm_by_polarisation": {"at 31° from c": 2.11, "along b": 2.14, "at 55° from a": 2.17}, "birefringence_at_long_wavelengths": 0.058, "birefringence_at_589_nm": 0.063, "abbe_number": 16, "onset_of_direct_absorption_at_1_per_μm_eV": 3.67, "onset_above_band_gap_eV": 0.08, "onset_of_direct_absorption_at_10_per_μm_eV": 3.9, "direct_absorption_at_589_nm_per_μm": 0, "efficiency_of_an_ideal_solar_cell_0.5_μm_thick_by_direct_absorption_percent": 0.7}, "structure": {"cell": {"a": 14.114, "b": 12.396, "c": 6.624, "beta": 114.05}, "sites": [["Zn", "8f", 0.2027, 0.0933, 0.1201], ["Ge", "4e", 0, 0.7256, 0.25], ["Br", "8f", 0.1118, 0.4219, 0.6756], ["Br", "8f", 0.1294, 0.2507, 0.1982], ["Br", "8f", 0.138, 0.0739, 0.7204]], "relaxed_in": "r²SCAN+rVV10", "starting_structure": "a calculated one from the Alexandria database"}, "ground_state": {"method": "r²SCAN+rVV10", "program": "dft", "energy_above_hull_meV_per_atom": 39, "magnetic_order": "none"}, "notes_on_the_results": {"notes": ["Every transition is moved up by 0.57 eV, which makes the least direct gap 3.60 eV, as in HSE06. That is also its band gap.", "The transition across r²SCAN+rVV10's least direct gap, at the zone-boundary point k = (1, 0, 0), is weak: its Kane energy 2|p|²/m is 0.90 eV, as a mean over polarisations. The first transition at that point whose mean Kane energy is 1 eV or more lies 0.50 eV higher.", "Some polarisation reaches 1 per μm at 3.61 eV, and at 3.96 eV all of them do, a spread of 0.35 eV. The first polarisation lies along b and the last nearly perpendicular to the ab plane, 90° apart.", "Up to 11 eV, the mean ε₂, smoothed by 0.1 eV, has peaks of 2.5 at 4.2 eV, 5.3 at 6.0 eV and 4.6 at 9.1 eV."]}, "run_times": {"this_property": ["HSE06 single point with band energies (18 atoms, 12 k-points, bands at 5 k-points): 34 s on 16 vCPUs (Intel Xeon).", "r²SCAN+rVV10 single point with independent-particle optics (18 atoms, 36 k-points, 173 bands, k·p interpolation between the k-points): 75 s on 4 vCPUs (AMD EPYC).", "r²SCAN+rVV10 single point with independent-particle optics (18 atoms, 36 k-points, 1 k-point for the optics, 40 empty bands): 18 s on 16 vCPUs (Intel Xeon).", "Together these used 19 vCPU-minutes."]}}